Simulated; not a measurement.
{"formula": "FeGeIrO6", "space_group": "P-31c", "property": "magnetic moments under pressure", "method": {"name": "r²SCAN+U (U = 2.5 eV on Fe), from cells of slightly less and more volume with the shape and atoms relaxed, at 0 K", "program": "dft", "known_error": "In our tests of r²SCAN on three strongly magnetic metals, the net moment's fall with pressure was within 12% of the measured one in two of them, but three times too small in YFe₂, and in 29 crystals whose d ln m/d ln V was 1 or more, another meta-GGA found no magnetic order in half, and typically differed by a factor of two in the rest."}, "notes": ["The values leave out spin–orbit coupling.", "The remaining notes are on the crystal's structure and ground state.", "The magnetic orders were compared without spin–orbit coupling, which is strong on Ir, and can change which is lowest.", "r²SCAN+U can choose the wrong magnetic order, or give one to a crystal that really has none."], "caution": "The crystal's structure or ground state is in some doubt; see the notes after the results.", "values": {"log_moment_slope_with_log_volume": 0.21, "hydrostatic_bulk_modulus_GPa": 193}, "structure": {"cell": {"a": 4.969, "c": 8.597}, "sites": [["Fe", "2b", 0, 0, 0], ["Ge", "2c", "1/3", "2/3", 0.25], ["Ir", "2d", "2/3", "1/3", 0.25], ["O", "12i", 0.0095, 0.3496, 0.131]], "relaxed_in": "r²SCAN+U (U = 2.5 eV on Fe)", "starting_structure": "a calculated one from the Alexandria database"}, "ground_state": {"method": "r²SCAN+U", "program": "dft", "energy_above_hull_meV_per_atom": 86, "magnetic_order": "ferrimagnetic"}, "notes_on_the_results": {"notes": ["With 2% less and more volume (steps of 0.02 in ln V), and the shape and atoms relaxed, in the same magnetic order, the pressure changes by +4.04 and −3.69 GPa, which is a bulk modulus of 193 GPa. Each 1% of volume changes a by 0.21% and c by 0.57%.", "The integral of the spin density's size, which is 0.66 μB per atom, changes by −0.46% when squeezed and by +0.40% when stretched, so d ln m/d ln V is 0.21. The net moment doesn't change.", "The remaining notes are on the crystal's structure and ground state.", "The Ir ions lie on a symmetry axis and, by a rough count from the net moment, may have their d level partly filled, and no run started from a Jahn–Teller distortion that alternates from ion to ion. So r²SCAN+U could have missed a gap that needs such a distortion, or an order of the orbitals or charges.", "The crystal comes out as a metal with its U, which suits insulators: a U favours moments, and an order of charges or orbitals that would open a gap can be missed.", "Spin–orbit coupling takes the ground state's density of states at the Fermi level from 0.17 to 0.12 per eV per atom."]}, "run_times": {"this_property": ["r²SCAN+U relaxation in a fixed cell, 5 runs (18 atoms, 600 k-points, spin-polarised): from 16 s to 50 s (both of those: 3 steps) on 16 vCPUs, summing to 2.8 min."]}}